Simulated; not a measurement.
{"formula": "KMnCl3", "space_group": "Pm-3m", "property": "magnetic ground state among collinear orders", "method": {"name": "r²SCAN+U (U = 1.7 eV on Mn)", "program": "dft", "known_error": "On oxides and halides with a U in our tests, it told rightly whether a magnet has a net moment or is an antiferromagnet in 158 of 184, missed measured ordered moments by 0.3 μB on average, and gave an order to 10 of 11 that really have none. Its competing phases and elements may have used any of our builds. Put on one zero, their energies agreed within 0.13 meV per atom in nine of ten, but about one magnetic run in fifty ended in another state."}, "notes": ["The moments are spins alone, and a site's is that within a sphere whose radius is about 0.4 of its atom's shortest bond.", "In our tests on five chlorides and bromides, the gap in r²SCAN with a U was up to 1.5 eV too narrow."], "caution": "Some of these results are doubtful; see the notes after them.", "structure": {"cell": {"a": 5.025}, "sites": [["K", "1a", 0, 0, 0], ["Mn", "1b", 0.5, 0.5, 0.5], ["Cl", "3c", 0, 0.5, 0.5]], "relaxed_in": "r²SCAN+U (U = 1.7 eV on Mn)", "starting_structure": "a calculated one from the Materials Cloud three-dimensional crystals database, as copied in the data set Massive Atomic Diversity"}, "values": {"magnetic_order": "antiferromagnetic", "kind_of_order_is_decided_in_this_method": true, "net_moment_μB_per_formula_unit": 0.0, "site_moments_μB": {"Mn": [4.45, -4.45]}, "list_of_orders": [{"order": "the ground state's order (spins opposed in all of the Mn–Mn pairs at 5.04 Å)", "energy_meV_per_magnetic_atom": -43}, {"order": "spins opposed in 2/3 of the Mn–Mn pairs at 5.04 Å", "energy_meV_per_magnetic_atom": -31}, {"order": "spins opposed in 1/3 of the Mn–Mn pairs at 5.04 Å", "energy_meV_per_magnetic_atom": -17.3}, {"order": "parallel spins", "energy_meV_per_magnetic_atom": 0}]}, "ground_state": {"method": "r²SCAN+U", "program": "dft", "energy_above_hull_meV_per_atom": 22}, "notes_on_the_results": {"notes": ["By their coarse meshes of k-points, the list's energies can be several meV off.", "The crystal lies 22 meV per atom above another structure of this formula, one from the Materials Project in space group Pnma.", "Spins are opposed in all of the Mn–Mn pairs at 5.03 Å and in none at 7.11 Å. The spins form alternating (111) layers, 2.9 Å apart. The pairs that Cl bridges at over 140° are Mn–Cl–Mn at 5.03 Å (180°), all opposed.", "This is the lowest state found from four collinear starts. The list's distances and energies, per Mn, are from rougher runs with fewer k-points, on the structure relaxed from parallel spins. With the two compared states relaxed and with the full k-points, this state lies 44 meV per Mn below parallel spins."]}}